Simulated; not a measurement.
{"formula": "AgGaI4", "space_group": "I-4", "property": "effective masses", "method": {"name": "r²SCAN+rVV10 without spin–orbit coupling or phonons, as the bare bands' conductivity masses, averaged over each edge's carriers at 300 K", "program": "The DFT code and BoltzTraP2 26.3.1", "known_error": "In our tests against HSE06 with spin–orbit coupling, r²SCAN's mean masses were 8% off for the electrons of 12 semiconductors and 13% off for the holes of nine, which were mostly too light."}, "notes": ["A carrier's mass is the harmonic mean over directions.", "The distance to the next band is the least at one k-point, among the states within 0.1 eV of the edge.", "Spin–orbit coupling on its heavy atoms can change the masses markedly.", "Coordinates of k are in the reciprocal axes of the conventional cell.", "The remaining notes are on the crystal's structure and ground state.", "r²SCAN+rVV10 puts Cu's and Ag's filled d levels too high, so such a compound's gap is typically 1 to 2 eV too narrow, and can close.", "With spin–orbit coupling a gap in r²SCAN+rVV10 is usually too narrow, so it needn't be nearer the real one than the gap without."], "structure": {"cell": {"a": 6.291, "c": 11.616}, "sites": [["Ag", "2a", 0, 0, 0], ["Ga", "2c", 0, 0.5, 0.25], ["I", "8g", 0.2198, 0.2409, 0.3727]], "relaxed_in": "r²SCAN+rVV10", "starting_structure": "a calculated one, made by putting other elements into a structure from the Materials Project or the Crystallography Open Database and relaxing it with the learned potential PET-OMat"}, "values": {"electron_mass_mₑ": 1.2, "electron_masses_by_direction_mₑ": {"in the ab plane": 0.94, "along c": 2.9}, "electron_density_of_states_mass_mₑ": 2.5, "effective_density_of_conduction_states_at_300_K_per_cm3": 9.9e+19, "conduction_bottom_at": "zone-boundary point k = (0.5, 0.5, 0)", "distance_to_the_next_conduction_band_eV": 1.39, "hole_mass_mₑ": 1.4, "hole_masses_by_direction_mₑ": {"in the ab plane": 1.4, "along c": 1.4}, "hole_density_of_states_mass_mₑ": 3.3, "effective_density_of_valence_states_at_300_K_per_cm3": 1.5e+20, "valence_top_at": "Γ", "distance_to_the_next_valence_band_eV": 0.0}, "ground_state": {"method": "r²SCAN+rVV10", "program": "dft", "energy_above_hull_meV_per_atom": 0, "magnetic_order": "none"}, "run_times": {"this_property": ["r²SCAN+rVV10 single point with band energies, 2 runs (6 atoms, 36 k-points): 9 s (bands at 39 k-points) and 29 s (bands at 98 k-points) on 4 vCPUs (AMD EPYC).", "r²SCAN+rVV10 single point with band energies, 4 runs (6 atoms, 36 k-points): from 9 s (bands at 272 k-points) to 41 s (bands at 320 k-points) on 16 vCPUs, summing to 89 s.", "BoltzTraP2, band interpolation and Boltzmann transport (6 atoms, 4 bands, 640 irreducible k-points): 20 s on 4 vCPUs (AMD EPYC).", "Together these used 28 vCPU-minutes."]}}